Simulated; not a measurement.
{"formula": "Cs3CeHo2Te6", "space_group": "C2/m", "property": "refractive index and optical absorption", "method": {"name": "r²SCAN+rVV10 by independent particles, moved to HSE06's gap, without excitons, local fields, phonons or spin–orbit coupling", "program": "our DFT code", "known_error": "We have no test on magnets or with 4f electrons held in the core, and in our tests on 54 other crystals with direct gaps over 1.2 eV, it missed the refractive index measured below the gap by 3% on average."}, "notes": ["Spin–orbit coupling, which is left out, splits a partly filled f shell, and may change the gap and this spectrum markedly.", "Spin–orbit coupling, which is left out, may lower the onsets.", "The onsets share the error of HSE06's gap. We have no test on such magnets, and in our tests on 44 magnetic insulators of 3d metals HSE06 missed the measured gap by 0.7 eV on average.", "The remaining notes are on the crystal's structure and ground state.", "Ho is calculated as trivalent, with its 4f electrons held in the core, so their moment and levels are left out. Its PAW file is pslibrary's, regenerated with an added f projector that was set by agreement with VASP.", "r²SCAN leaves the 4f electron of trivalent Ce at the Fermi level, which can make an insulator a metal. A partly filled 4f shell has several states in r²SCAN, and a calculation can end in one that is up to 0.1 eV per atom above the lowest.", "r²SCAN+rVV10 can choose the wrong magnetic order, or give one to a crystal that really has none."], "caution": "The crystal's structure or ground state is in some doubt; see the notes after the results.", "values": {"refractive_index_at_long_wavelengths": 2.33, "electronic_permittivity": 5.43, "refractive_index_at_589_nm": 2.49, "refractive_index_at_589_nm_by_polarisation": {"perpendicular to the ab plane": 2.4, "at 38° from a": 2.54, "at 38° from b": 2.54}, "birefringence_at_long_wavelengths": 0.093, "birefringence_at_589_nm": 0.143, "abbe_number": null, "onset_of_direct_absorption_at_1_per_μm_eV": 3.08, "onset_above_band_gap_eV": 1.07, "onset_of_direct_absorption_at_10_per_μm_eV": 3.57, "direct_absorption_at_589_nm_per_μm": 0, "efficiency_of_an_ideal_solar_cell_0.5_μm_thick_by_direct_absorption_percent": 4.8}, "structure": {"cell": {"a": 7.871, "b": 13.634, "c": 9.232, "beta": 106.52}, "sites": [["Cs", "2a", 0, 0, 0], ["Cs", "4g", 0, 0.3371, 0], ["Ce", "2d", 0, 0.5, 0.5], ["Ho", "4h", 0, 0.1671, 0.5], ["Te", "4i", 0.2196, 0, 0.6911], ["Te", "8j", 0.2364, 0.328, 0.6929]], "relaxed_in": "r²SCAN+rVV10", "starting_structure": "a calculated one from the Alexandria database"}, "ground_state": {"method": "r²SCAN+rVV10", "program": "our DFT code", "energy_above_hull_meV_per_atom": 4, "magnetic_order_without_the_4f_moments_of_Ho": "antiferromagnetic"}, "notes_on_the_results": {"notes": ["Every transition is moved up by 1.12 eV, which makes the least direct gap 2.12 eV, as in HSE06. The band gap in HSE06 is 2.01 eV, and without phonons nothing is absorbed between the two.", "The transition across r²SCAN+rVV10's least direct gap is forbidden or nearly so: its Kane energy 2|p|²/m is under 0.01 eV. The first transition at that point whose mean Kane energy is 1 eV or more lies 1.40 eV higher.", "Direct absorption that is under 1 per μm, but can still matter in a thick piece, begins at the least direct gap of 2.12 eV.", "Some polarisation reaches 1 per μm at 3.05 eV, and at 3.34 eV all of them do, a spread of 0.29 eV. The first polarisation lies at 29° from a and the last perpendicular to the ab plane, 90° apart.", "Up to 9 eV, the mean ε₂, smoothed by 0.1 eV, has peaks of 9.0 at 4.1 eV and 8.5 at 6.1 eV.", "The mean index rises by 0.1387 from 656 to 486 nm, for an Abbe number of 10.8, which doesn't count, since the crystal absorbs at or near those wavelengths.", "Sunlight (AM1.5G) offers 14.3 mA/cm² above the band gap of 2.01 eV, of which a film 500 nm thick on a mirror, with no reflection at its front, absorbs 3.1 by direct transitions. With only the radiative loss of a perfect absorber with that gap, a film's efficiency would be 4.8%. That is as uncertain as the absorption near the edge.", "The shift exceeds the gap that it corrects, so the strength of the absorption near the edge is uncertain. Where that absorption is strong, the index is uncertain too, even at long wavelengths. In a magnet one shift for all transitions is crude, and those within an ion's own shell, which colour many such crystals, are missing. If p, d or f levels of Te form a band edge, spin–orbit coupling mixes them, which can brighten a weak or forbidden transition, though not one that parity forbids, and can shrink the spread between polarisations. The 4f electrons of Ho are held in the core, so every transition from or to them is missing, and the real crystal can absorb light below these onsets. r²SCAN+rVV10 misplaces the f levels of Ce, so the transitions from or to them are unreliable.", "The remaining notes are on the crystal's structure and ground state.", "Beside the open 4f shell of trivalent Ce, the gap in r²SCAN+rVV10 usually opens at the 4f levels, and one of this size was typically a third of HSE06's in our tests."]}, "run_times": {"this_property": ["Our DFT code, HSE06 single point with band energies (24 atoms, 6 k-points, bands at 6 k-points, spin-polarised): 22 min on 32 vCPUs (Intel Xeon).", "Our DFT code, r²SCAN+rVV10 single point with independent-particle optics, 2 runs (24 atoms, 48 k-points, spin-polarised): 2.2 min (1 k-point for the optics, 86 empty bands) and 1.8 h (202 empty bands, k·p interpolation between the k-points) on 16 vCPUs (AMD EPYC).", "Together these used 41 vCPU-hours."]}}